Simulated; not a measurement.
{"material": "amorphous Ti₀.₉Er₀.₁O₁.₉₅ on Si", "family": "amorphous insulators on silicon, germanium and other cubic channels", "design": {"channel": "Si", "host": "Ti", "guest": "Er", "share": 0.1, "nitrogen": 0}, "what": "one periodic stack of amorphous Ti₀.₉Er₀.₁O₁.₉₅ and Si(001), with two interfaces", "formula": "Er4Ti35O92Si88", "method": "A stack is periodic, with two abrupt interfaces on Si(001), and has no native oxide, interlayer, hydrogen or fixed charge. The insulator has just enough extra anions to take the electrons of the faces' cut bonds. The insulator was melted and quenched between the faces by the learned potential PET-MAD, with every mass set to 25 u, under restraints that keep the channel whole, its back bonds free of anions, the anions apart and the film unpolarised. Then r²SCAN relaxed it for up to about eight steps at one k-point, with the channel's inner planes held, and lined up the two sides by the potentials at their atoms. The insulator's edges are medians over 6 cells of the glass alone, which PET-MAD quenched and r²SCAN relaxed. They are from PBE0 with 1/ε∞ of exact exchange, in one snapshot of PET-MAD's zero-point and 300 K vibrations. The channel's edges are HSE06's at r²SCAN's lattice, with the valence edge raised as spin–orbit coupling raises r²SCAN's. The code is our DFT code, but for the channel's lattice and spin–orbit shift and the glass's ε∞, which are VASP's.", "check_against_measurements": {"summary": "This method failed its check, against internal photoemission from one group on 12 channels and photoemission from seven groups on silicon. Between channels, a change in the insulator's conduction edge over the channel's valence edge was 0.68 eV off (root mean square), where 0.5 was allowed and predicting no change gives 0.70. A change of insulator was 0.69 eV off for electrons, against 0.64, and 0.87 for holes, against 0.92. Without silica, both were about twice as far off as predicting no change. Against internal photoemission, the conduction edges of insulators other than silica lay 0.5 eV too low on silicon, on average, and 0.5 eV too high on germanium. Barriers for holes were 0.7 eV too high on average, and Al₂O₃'s and HfO₂'s on silicon 0.9 to 2.3 eV too high. Nine of the alloy channels weren't compared, SiGe among them. The channel's gap, which the barrier for electrons subtracts, is unchecked, as are the density, the permittivity and the bonds.", "properties": {}}, "known_limit": "Where our DFT code holds a lanthanide's 4f shell in the core, it uses pslibrary's PAW files with an added f projector. That projector was set by agreement with VASP, so a repeat in VASP isn't wholly independent.", "caveats": ["The potential feels no long-range field, and it sets where the ions near the interface end up, and so the interface's dipole. Melting eight pairs again in r²SCAN moved their mean barriers by up to 0.7 eV, and the standard errors leave that out.", "A stack has a gap if r²SCAN gives it over 0.3 eV at its one k-point. The others are averaged in, and the mean is unsound if they are the majority.", "The learned potential treated Er as Y. DFT has Er with its 4f shell in the core, so the edges leave out any 4f levels.", "By our own rule, a cell is partly crystallised if its cations' strongest Bragg peak is over half a perfect crystal's. Glassy ones have 0.15 to 0.4 of it, and some lie between.", "The hybrid's gaps of these glasses can miss those of real films by about 2 eV either way. Silica's is 9.9 eV against a measured 8.9 (Afanas'ev and Stesmans, 2000)."], "against_photoemission": "This very pair wasn't compared. In the check's TiO₂ on Si, the barrier for holes is 1.13 eV above one group's measured value. This design may miss by another amount.", "this_stack": {"electron_barrier_ev": 0.139, "hole_barrier_ev": 3.612, "r2scan_gap_at_one_k_point_ev": 0.242}, "mean_of_all_stacks": {"electron_barrier_ev": 0.252, "hole_barrier_ev": 3.5, "percent_with_a_gap": 50.0}, "partly_crystallised": false, "strongest_bragg_peak_of_the_cations": 0.217, "mean_atom_of_the_channel_faces": {"bonds_to_insulator_anions": 2.0, "bonds_to_insulator_cations": 0.0, "bonds_along_the_face": 0.0, "share_with_under_four_bonds": 0.0}, "largest_force_left_ev_angstrom": 0.293, "quench_ps": 14.4, "structure_from_learned_potential": {"lattice_angstrom": [[10.88, 0.0, 0.0], [0.0, 10.88, 0.0], [0.0, 0.0, 30.84]], "sites_fractional": [["Si", 0.0113, 0.0183, 0.4418], ["Si", 0.2256, 0.2196, 0.4419], ["Si", 0.009, 0.5317, 0.4428], ["Si", 0.2248, 0.726, 0.4408], ["Si", 0.5178, 0.0236, 0.443], ["Si", 0.7212, 0.233, 0.4423], ["Si", 0.5217, 0.5145, 0.4401], ["Si", 0.7265, 0.7243, 0.441], ["Si", 0.1195, 0.376, 0.4022], ["Si", 0.3729, 0.1227, 0.3971], ["Si", 0.1202, 0.8735, 0.398], ["Si", 0.372, 0.6208, 0.3984], ["Si", 0.6229, 0.3729, 0.3954], ["Si", 0.8692, 0.1268, 0.3989], ["Si", 0.6213, 0.8747, 0.3997], ["Si", 0.8723, 0.6285, 0.3951], ["Si", 0.9975, 0.2519, 0.3549], ["Si", 0.2489, 0.9963, 0.3534], ["Si", 0.9983, 0.7522, 0.3522], ["Si", 0.2474, 0.4948, 0.3547], ["Si", 0.496, 0.249, 0.3525], ["Si", 0.7486, 0.9975, 0.3542], ["Si", 0.4965, 0.75, 0.3543], ["Si", 0.7504, 0.4977, 0.3523], ["Si", 0.125, 0.125, 0.3087], ["Si", 0.375, 0.375, 0.3087], ["Si", 0.125, 0.625, 0.3087], ["Si", 0.375, 0.875, 0.3087], ["Si", 0.625, 0.125, 0.3087], ["Si", 0.875, 0.375, 0.3087], ["Si", 0.625, 0.625, 0.3087], ["Si", 0.875, 0.875, 0.3087], ["Si", 0.0, 0.0, 0.2646], ["Si", 0.25, 0.25, 0.2646], ["Si", 0.0, 0.5, 0.2646], ["Si", 0.25, 0.75, 0.2646], ["Si", 0.5, 0.0, 0.2646], ["Si", 0.75, 0.25, 0.2646], ["Si", 0.5, 0.5, 0.2646], ["Si", 0.75, 0.75, 0.2646], ["Si", 0.125, 0.375, 0.2205], ["Si", 0.375, 0.125, 0.2205], ["Si", 0.125, 0.875, 0.2205], ["Si", 0.375, 0.625, 0.2205], ["Si", 0.625, 0.375, 0.2205], ["Si", 0.875, 0.125, 0.2205], ["Si", 0.625, 0.875, 0.2205], ["Si", 0.875, 0.625, 0.2205], ["Si", 0.0, 0.25, 0.1764], ["Si", 0.25, 0.0, 0.1764], ["Si", 0.0, 0.75, 0.1764], ["Si", 0.25, 0.5, 0.1764], ["Si", 0.5, 0.25, 0.1764], ["Si", 0.75, 0.0, 0.1764], ["Si", 0.5, 0.75, 0.1764], ["Si", 0.75, 0.5, 0.1764], ["Si", 0.125, 0.125, 0.1323], ["Si", 0.375, 0.375, 0.1323], ["Si", 0.125, 0.625, 0.1323], ["Si", 0.375, 0.875, 0.1323], ["Si", 0.625, 0.125, 0.1323], ["Si", 0.875, 0.375, 0.1323], ["Si", 0.625, 0.625, 0.1323], ["Si", 0.875, 0.875, 0.1323], ["Si", 0.9976, 0.0016, 0.0899], ["Si", 0.2489, 0.2549, 0.0879], ["Si", 0.0033, 0.4976, 0.0853], ["Si", 0.2504, 0.7485, 0.088], ["Si", 0.5006, 0.9999, 0.0868], ["Si", 0.753, 0.2471, 0.0871], ["Si", 0.5005, 0.4983, 0.0887], ["Si", 0.7505, 0.7483, 0.0895], ["Si", 0.1319, 0.3752, 0.0382], ["Si", 0.3761, 0.1322, 0.0449], ["Si", 0.12, 0.8753, 0.0478], ["Si", 0.3737, 0.6203, 0.0442], ["Si", 0.6264, 0.373, 0.0448], ["Si", 0.8789, 0.1212, 0.0424], ["Si", 0.6268, 0.8684, 0.0441], ["Si", 0.8751, 0.6285, 0.0444], ["Si", 0.0313, 0.217, 0.9982], ["Si", 0.2335, 0.0139, 0.0067], ["Si", 0.9844, 0.7708, 0.0008], ["Si", 0.2809, 0.4844, 0.9926], ["Si", 0.4848, 0.2714, 0.9991], ["Si", 0.7726, 0.9699, 0.0011], ["Si", 0.522, 0.7196, 0.0016], ["Si", 0.7322, 0.5182, 0.0024], ["O", 0.4223, 0.2142, 0.7911], ["O", 0.1213, 0.685, 0.6339], ["O", 0.7738, 0.0676, 0.6425], ["O", 0.232, 0.8043, 0.5657], ["O", 0.2501, 0.0244, 0.5401], ["O", 0.7497, 0.9388, 0.5612], ["Ti", 0.4819, 0.2866, 0.739], ["O", 0.3803, 0.5826, 0.5487], ["O", 0.3682, 0.4366, 0.8536], ["O", 0.6186, 0.6089, 0.9856], ["Ti", 0.3305, 0.0742, 0.7672], ["O", 0.4397, 0.8916, 0.5764], ["O", 0.4855, 0.9732, 0.9035], ["O", 0.4798, 0.4453, 0.4842], ["O", 0.2026, 0.2419, 0.8261], ["O", 0.2638, 0.5465, 0.9449], ["O", 0.2898, 0.7889, 0.4821], ["O", 0.8724, 0.9253, 0.789], ["O", 0.5484, 0.2187, 0.6409], ["Ti", 0.7173, 0.9117, 0.6175], ["O", 0.0934, 0.3444, 0.7091], ["O", 0.1846, 0.1325, 0.7484], ["O", 0.1175, 0.1191, 0.453], ["O", 0.4079, 0.3041, 0.5613], ["Ti", 0.1992, 0.0729, 0.8682], ["O", 0.088, 0.9812, 0.624], ["O", 0.4655, 0.7477, 0.9535], ["Ti", 0.8046, 0.0362, 0.751], ["O", 0.3941, 0.3846, 0.9823], ["Ti", 0.3105, 0.5212, 0.8025], ["O", 0.6586, 0.477, 0.548], ["Ti", 0.1292, 0.278, 0.7738], ["O", 0.1995, 0.6179, 0.8264], ["O", 0.0572, 0.7094, 0.9623], ["Ti", 0.2387, 0.7319, 0.6728], ["O", 0.8407, 0.1885, 0.7159], ["O", 0.696, 0.016, 0.9595], ["O", 0.6373, 0.2784, 0.7232], ["O", 0.2355, 0.4145, 0.7643], ["O", 0.0337, 0.0564, 0.8596], ["Ti", 0.4845, 0.4551, 0.5437], ["O", 0.0955, 0.8547, 0.7981], ["O", 0.8786, 0.8718, 0.986], ["O", 0.3627, 0.6754, 0.6272], ["O", 0.5005, 0.449, 0.6129], ["O", 0.9532, 0.97, 0.4873], ["Ti", 0.2394, 0.4253, 0.6911], ["O", 0.7729, 0.3457, 0.6472], ["Ti", 0.9497, 0.0264, 0.6537], ["Ti", 0.9474, 0.3334, 0.6754], ["Ti", 0.7879, 0.598, 0.7176], ["O", 0.4827, 0.7673, 0.6992], ["O", 0.9767, 0.7862, 0.8733], ["Ti", 0.9777, 0.9092, 0.8389], ["O", 0.2208, 0.9216, 0.8932], ["O", 0.3101, 0.8884, 0.6537], ["Ti", 0.7029, 0.2244, 0.8474], ["O", 0.6139, 0.5548, 0.6903], ["Ti", 0.25, 0.6474, 0.5799], ["O", 0.7175, 0.0813, 0.8763], ["Ti", 0.3479, 0.8939, 0.5238], ["Ti", 0.4727, 0.8091, 0.6265], ["Ti", 0.9457, 0.7029, 0.611], ["Ti", 0.5079, 0.9469, 0.7115], ["O", 0.9654, 0.2958, 0.7855], ["O", 0.5435, 0.2096, 0.9566], ["O", 0.588, 0.5695, 0.8579], ["Er", 0.2944, 0.8055, 0.814], ["O", 0.6296, 0.7518, 0.6148], ["Ti", 0.4936, 0.6186, 0.7244], ["O", 0.2884, 0.2454, 0.4884], ["Ti", 0.8663, 0.8712, 0.5242], ["Ti", 0.2466, 0.9809, 0.606], ["Ti", 0.8981, 0.3864, 0.9209], ["Ti", 0.2758, 0.1986, 0.5458], ["Ti", 0.8124, 0.4293, 0.5216], ["O", 0.3522, 0.7323, 0.8813], ["O", 0.0023, 0.4874, 0.8979], ["O", 0.6217, 0.1266, 0.4562], ["O", 0.6264, 0.6172, 0.4541], ["O", 0.8021, 0.313, 0.8805], ["O", 0.8338, 0.6357, 0.6643], ["O", 0.247, 0.4034, 0.6331], ["O", 0.6616, 0.9677, 0.7343], ["O", 0.1191, 0.6276, 0.4568], ["O", 0.14, 0.7873, 0.7164], ["O", 0.8558, 0.5986, 0.5831], ["Er", 0.6894, 0.54, 0.6206], ["O", 0.2993, 0.0159, 0.8233], ["O", 0.7085, 0.3833, 0.804], ["O", 0.7859, 0.771, 0.4864], ["O", 0.483, 0.4464, 0.7665], ["O", 0.5601, 0.9485, 0.6528], ["O", 0.5417, 0.2366, 0.8673], ["O", 0.8502, 0.4391, 0.7237], ["O", 0.3828, 0.3331, 0.6925], ["O", 0.3067, 0.135, 0.6095], ["O", 0.6533, 0.6321, 0.7632], ["O", 0.977, 0.2691, 0.9534], ["Ti", 0.5988, 0.0878, 0.9186], ["O", 0.9432, 0.9692, 0.7119], ["Ti", 0.0613, 0.4032, 0.5843], ["O", 0.4581, 0.9723, 0.4877], ["Ti", 0.3679, 0.8707, 0.9211], ["O", 0.7947, 0.4635, 0.9594], ["O", 0.0019, 0.4456, 0.6389], ["O", 0.9019, 0.7017, 0.7447], ["O", 0.3045, 0.1836, 0.8957], ["O", 0.3071, 0.5848, 0.7026], ["Ti", 0.8128, 0.3059, 0.7622], ["Er", 0.111, 0.6478, 0.8994], ["Er", 0.4492, 0.5781, 0.9083], ["O", 0.9679, 0.7966, 0.5608], ["O", 0.8688, 0.8573, 0.6348], ["O", 0.1392, 0.2682, 0.5619], ["O", 0.4084, 0.6541, 0.7839], ["O", 0.448, 0.1074, 0.7202], ["O", 0.7643, 0.3037, 0.4862], ["O", 0.9227, 0.5028, 0.4846], ["Ti", 0.0023, 0.8312, 0.7465], ["O", 0.3818, 0.9129, 0.7555], ["O", 0.1339, 0.1114, 0.9853], ["Ti", 0.4139, 0.3155, 0.6251], ["O", 0.7576, 0.1536, 0.7924], ["Ti", 0.6065, 0.5194, 0.8046], ["O", 0.1221, 0.5417, 0.5625], ["Ti", 0.695, 0.2144, 0.6663], ["Ti", 0.3737, 0.2659, 0.8511], ["O", 0.9875, 0.1891, 0.6488], ["O", 0.9114, 0.3619, 0.56], ["O", 0.3127, 0.9341, 0.9728]]}, "structure_after_r2scan": {"lattice_angstrom": [[10.88, 0.0, 0.0], [0.0, 10.88, 0.0], [0.0, 0.0, 30.84]], "sites_fractional": [["Si", 0.0132, 0.0224, 0.44], ["Si", 0.2267, 0.2223, 0.4416], ["Si", 0.013, 0.5334, 0.4419], ["Si", 0.2255, 0.7314, 0.4406], ["Si", 0.5184, 0.0256, 0.44], ["Si", 0.7194, 0.2339, 0.4382], ["Si", 0.5231, 0.5171, 0.4388], ["Si", 0.7281, 0.7259, 0.4394], ["Si", 0.1214, 0.3778, 0.402], ["Si", 0.372, 0.1254, 0.3965], ["Si", 0.1203, 0.8756, 0.3977], ["Si", 0.3724, 0.6248, 0.3988], ["Si", 0.6206, 0.3752, 0.3936], ["Si", 0.871, 0.1291, 0.3976], ["Si", 0.6221, 0.8754, 0.3986], ["Si", 0.8742, 0.6286, 0.395], ["Si", 0.9998, 0.2536, 0.3542], ["Si", 0.2491, 0.9973, 0.3529], ["Si", 0.9993, 0.7527, 0.3519], ["Si", 0.249, 0.497, 0.3546], ["Si", 0.4955, 0.2491, 0.3515], ["Si", 0.7498, 0.9984, 0.3535], ["Si", 0.4974, 0.7502, 0.3537], ["Si", 0.7514, 0.499, 0.3518], ["Si", 0.125, 0.125, 0.3087], ["Si", 0.375, 0.375, 0.3087], ["Si", 0.125, 0.625, 0.3087], ["Si", 0.375, 0.875, 0.3087], ["Si", 0.625, 0.125, 0.3087], ["Si", 0.875, 0.375, 0.3087], ["Si", 0.625, 0.625, 0.3087], ["Si", 0.875, 0.875, 0.3087], ["Si", 0.0, 0.0, 0.2646], ["Si", 0.25, 0.25, 0.2646], ["Si", 0.0, 0.5, 0.2646], ["Si", 0.25, 0.75, 0.2646], ["Si", 0.5, 0.0, 0.2646], ["Si", 0.75, 0.25, 0.2646], ["Si", 0.5, 0.5, 0.2646], ["Si", 0.75, 0.75, 0.2646], ["Si", 0.125, 0.375, 0.2205], ["Si", 0.375, 0.125, 0.2205], ["Si", 0.125, 0.875, 0.2205], ["Si", 0.375, 0.625, 0.2205], ["Si", 0.625, 0.375, 0.2205], ["Si", 0.875, 0.125, 0.2205], ["Si", 0.625, 0.875, 0.2205], ["Si", 0.875, 0.625, 0.2205], ["Si", 0.0, 0.25, 0.1764], ["Si", 0.25, 0.0, 0.1764], ["Si", 0.0, 0.75, 0.1764], ["Si", 0.25, 0.5, 0.1764], ["Si", 0.5, 0.25, 0.1764], ["Si", 0.75, 0.0, 0.1764], ["Si", 0.5, 0.75, 0.1764], ["Si", 0.75, 0.5, 0.1764], ["Si", 0.125, 0.125, 0.1323], ["Si", 0.375, 0.375, 0.1323], ["Si", 0.125, 0.625, 0.1323], ["Si", 0.375, 0.875, 0.1323], ["Si", 0.625, 0.125, 0.1323], ["Si", 0.875, 0.375, 0.1323], ["Si", 0.625, 0.625, 0.1323], ["Si", 0.875, 0.875, 0.1323], ["Si", 0.9983, 0.0007, 0.0898], ["Si", 0.2498, 0.2544, 0.0882], ["Si", 0.0031, 0.498, 0.0857], ["Si", 0.252, 0.7475, 0.0882], ["Si", 0.5029, 0.9983, 0.0867], ["Si", 0.7535, 0.2466, 0.087], ["Si", 0.5017, 0.4971, 0.0884], ["Si", 0.7511, 0.7487, 0.0882], ["Si", 0.1334, 0.3772, 0.0389], ["Si", 0.3769, 0.1305, 0.0455], ["Si", 0.1216, 0.8736, 0.0479], ["Si", 0.3752, 0.6196, 0.0438], ["Si", 0.6289, 0.3728, 0.0439], ["Si", 0.8807, 0.1225, 0.0421], ["Si", 0.6287, 0.8711, 0.0412], ["Si", 0.8785, 0.6283, 0.0432], ["Si", 0.0341, 0.2205, 0.9994], ["Si", 0.231, 0.0163, 0.0082], ["Si", 0.9907, 0.7694, 0.9999], ["Si", 0.2823, 0.483, 0.9928], ["Si", 0.4833, 0.2706, 0.0007], ["Si", 0.7827, 0.9703, 0.9997], ["Si", 0.5237, 0.7161, 0.0011], ["Si", 0.7349, 0.5185, 0.0018], ["O", 0.4354, 0.228, 0.7867], ["O", 0.1246, 0.6982, 0.6309], ["O", 0.7797, 0.0749, 0.6417], ["O", 0.2375, 0.823, 0.5675], ["O", 0.262, 0.0403, 0.5421], ["O", 0.7524, 0.9461, 0.5599], ["Ti", 0.4953, 0.306, 0.7362], ["O", 0.3902, 0.6003, 0.5474], ["O", 0.3496, 0.4724, 0.85], ["O", 0.6222, 0.6093, 0.9844], ["Ti", 0.3449, 0.0868, 0.7617], ["O", 0.4602, 0.8825, 0.5707], ["O", 0.4957, 0.9562, 0.9091], ["O", 0.4826, 0.4511, 0.4841], ["O", 0.2179, 0.2578, 0.8225], ["O", 0.264, 0.5416, 0.9442], ["O", 0.2855, 0.7946, 0.4834], ["O", 0.8848, 0.9449, 0.7909], ["O", 0.5597, 0.233, 0.6409], ["Ti", 0.7232, 0.9178, 0.6161], ["O", 0.1042, 0.3512, 0.7058], ["O", 0.1982, 0.1449, 0.7436], ["O", 0.1202, 0.1207, 0.4533], ["O", 0.4118, 0.3211, 0.561], ["Ti", 0.226, 0.0976, 0.8634], ["O", 0.0945, 0.9872, 0.6249], ["O", 0.4599, 0.7408, 0.9533], ["Ti", 0.811, 0.0514, 0.7523], ["O", 0.3928, 0.3807, 0.982], ["Ti", 0.3023, 0.552, 0.7975], ["O", 0.6653, 0.496, 0.5466], ["Ti", 0.1435, 0.2893, 0.7688], ["O", 0.1892, 0.647, 0.8192], ["O", 0.0645, 0.7139, 0.9599], ["Ti", 0.2404, 0.7475, 0.6702], ["O", 0.8488, 0.1972, 0.7153], ["O", 0.7259, 0.0228, 0.9542], ["O", 0.6523, 0.2994, 0.7221], ["O", 0.2462, 0.4269, 0.7612], ["O", 0.0597, 0.0776, 0.8568], ["Ti", 0.4919, 0.4711, 0.5428], ["O", 0.1112, 0.8781, 0.7948], ["O", 0.8862, 0.8705, 0.9847], ["O", 0.3664, 0.6853, 0.6269], ["O", 0.5178, 0.463, 0.6116], ["O", 0.9518, 0.9754, 0.4856], ["Ti", 0.2449, 0.4413, 0.6882], ["O", 0.7858, 0.3569, 0.6456], ["Ti", 0.9524, 0.031, 0.6536], ["Ti", 0.9607, 0.3397, 0.6708], ["Ti", 0.8052, 0.6061, 0.7159], ["O", 0.5022, 0.7743, 0.7006], ["O", 0.007, 0.8043, 0.8717], ["Ti", 0.0006, 0.9291, 0.838], ["O", 0.2461, 0.9443, 0.8863], ["O", 0.3261, 0.9013, 0.6508], ["Ti", 0.7035, 0.2578, 0.8438], ["O", 0.6403, 0.5684, 0.6911], ["Ti", 0.2556, 0.6618, 0.5775], ["O", 0.6471, 0.1212, 0.8699], ["Ti", 0.3519, 0.9023, 0.5228], ["Ti", 0.4812, 0.813, 0.6229], ["Ti", 0.956, 0.7123, 0.6095], ["Ti", 0.5191, 0.9557, 0.709], ["O", 0.9822, 0.301, 0.7828], ["O", 0.5391, 0.2043, 0.9573], ["O", 0.5866, 0.5923, 0.8592], ["Er", 0.3001, 0.8259, 0.816], ["O", 0.6431, 0.7539, 0.6149], ["Ti", 0.5314, 0.6354, 0.7313], ["O", 0.2876, 0.2521, 0.4887], ["Ti", 0.8651, 0.8769, 0.5218], ["Ti", 0.2502, 0.9972, 0.6059], ["Ti", 0.9068, 0.3915, 0.9212], ["Ti", 0.2755, 0.2187, 0.5468], ["Ti", 0.8061, 0.4319, 0.5169], ["O", 0.3326, 0.7304, 0.8829], ["O", 0.0066, 0.4933, 0.8957], ["O", 0.6229, 0.1271, 0.4539], ["O", 0.6306, 0.6169, 0.453], ["O", 0.8132, 0.307, 0.8814], ["O", 0.8527, 0.6433, 0.6626], ["O", 0.2723, 0.426, 0.6314], ["O", 0.6715, 0.9795, 0.7335], ["O", 0.1209, 0.6313, 0.4562], ["O", 0.1365, 0.8163, 0.7102], ["O", 0.8811, 0.5885, 0.5835], ["Er", 0.7048, 0.5484, 0.6195], ["O", 0.314, 0.0318, 0.8178], ["O", 0.749, 0.4127, 0.8031], ["O", 0.7853, 0.773, 0.4856], ["O", 0.496, 0.4653, 0.7649], ["O", 0.5681, 0.9536, 0.6496], ["O", 0.5568, 0.3502, 0.8457], ["O", 0.8725, 0.4497, 0.7207], ["O", 0.3937, 0.3519, 0.6914], ["O", 0.3067, 0.1545, 0.6101], ["O", 0.665, 0.6383, 0.7679], ["O", 0.9863, 0.2769, 0.9537], ["Ti", 0.5982, 0.0807, 0.9235], ["O", 0.9435, 0.9819, 0.7122], ["Ti", 0.04, 0.4299, 0.5739], ["O", 0.4574, 0.9766, 0.4851], ["Ti", 0.364, 0.8687, 0.9232], ["O", 0.7976, 0.4654, 0.9579], ["O", 0.0254, 0.4429, 0.6328], ["O", 0.9096, 0.7172, 0.7446], ["O", 0.351, 0.2049, 0.8863], ["O", 0.2785, 0.6035, 0.7011], ["Ti", 0.8314, 0.3218, 0.7603], ["Er", 0.1199, 0.6499, 0.8989], ["Er", 0.4401, 0.5827, 0.9076], ["O", 0.9672, 0.8021, 0.5589], ["O", 0.8761, 0.8663, 0.634], ["O", 0.1391, 0.2995, 0.5601], ["O", 0.4083, 0.6778, 0.7819], ["O", 0.4659, 0.12, 0.7168], ["O", 0.7583, 0.3084, 0.4822], ["O", 0.9329, 0.5019, 0.4857], ["Ti", 0.0095, 0.8479, 0.7457], ["O", 0.3911, 0.9255, 0.7514], ["O", 0.1349, 0.1141, 0.9854], ["Ti", 0.4243, 0.3335, 0.6242], ["O", 0.7648, 0.1744, 0.7924], ["Ti", 0.6129, 0.5139, 0.8113], ["O", 0.1282, 0.5645, 0.5582], ["Ti", 0.7059, 0.2254, 0.6654], ["Ti", 0.3832, 0.3044, 0.8421], ["O", 0.9914, 0.1928, 0.6469], ["O", 0.8934, 0.3566, 0.5568], ["O", 0.3032, 0.9362, 0.9717]]}, "definitions": "The barrier for holes is the channel's valence edge less the insulator's, and that for electrons is the insulator's conduction edge less the channel's. By our own rule, the glass's valence edge passes over one filled level for every 20 anions, which in oxides usually puts it 0.2 to 0.7 eV under the highest, and with nitrogen can put it further. Its conduction edge passes over up to as many empty levels that are spread over fewer than ten atoms.", "run_times": ["r²SCAN and HSE06 on the channel's crystal in our DFT code (8 atoms): 26 s on 16 vCPUs (Intel Xeon).", "melt, quench and vibrations of the glass with PET-MAD, 6 runs (106 atoms): 1,819 to 2,659 s each on 4 vCPUs (AMD EPYC).", "r²SCAN relaxation of the glass in our DFT code, 6 runs (106 atoms): 191 to 647 s each on 16 vCPUs (AMD EPYC, Intel Xeon).", "levels of the glass in our DFT code, once with HSE06 and twice with dielectric-dependent PBE0, 6 runs (106 atoms): 309 to 798 s each on 16 vCPUs (AMD EPYC, Intel Xeon).", "melt and quench of the insulator on the channel with PET-MAD, 10 runs (219 atoms): 946 to 1,199 s each on 16 vCPUs (AMD EPYC).", "r²SCAN relaxation of the stack in our DFT code, 10 runs (219 atoms): 177 to 319 s each on 16 vCPUs (AMD EPYC, Intel Xeon)."]}